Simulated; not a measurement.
{"material": "amorphous Hf₀.₇Ga₀.₃O₁.₈₅ on monolayer MoS₂", "family": "amorphous insulators on monolayer channels", "design": {"channel": "MoS2", "host": "Hf", "guest": "Ga", "share": 0.3, "nitrogen": 0}, "what": "one periodic stack of amorphous Hf₀.₇Ga₀.₃O₁.₈₅ and monolayer MoS₂, with two interfaces", "formula": "Ga12Hf28Mo12H8O78S24", "method": "A stack is periodic, with one perfect trigonal prismatic sheet of 12 formula units between the two faces of a film of the insulator. The film was melted and quenched alone by the learned potential PET-MAD, with every mass set to 25 u, and four hydrogens on each face, which extra anions balance (two H₂O in an oxide). Restraints kept it within 21 Å, the anions apart, and each hydrogen on an anion near its face. That potential, with D3's dispersion, laid the sheet on the film and set the stack's height. Then r²SCAN+rVV10 relaxed its atoms for up to about eight steps at Γ, and r²SCAN at one other k-point lined up the sheet and the film's middle by the potentials at their atoms. The insulator's edges are medians over 6 cells of the glass alone, which PET-MAD quenched and r²SCAN relaxed. They are from PBE0 with 1/ε∞ of exact exchange, in one snapshot of PET-MAD's zero-point and 300 K vibrations. The sheet is cut from the 2H crystal, as r²SCAN+rVV10 relaxes that. Its edges are the free sheet's in HSE06, each moved as spin–orbit coupling moves r²SCAN's. The code is our DFT code, but for the crystal, the spin–orbit shifts and the glass's ε∞, which are VASP's.", "check_against_measurements": {"summary": "This method failed its check, against 20 barriers for holes by photoemission on MoS₂ and WS₂ of one or more layers. A change of insulator was 1.31 eV off (root mean square), where 0.5 was allowed and predicting no change gives 1.28. The values were 1.0 eV off, and the worst, one each of TiO₂ and ZnO, 2.5 eV. Three changes of channel on silica were 0.95 eV off, against 0.57. Six conduction edges by internal photoemission were from 0.4 eV too low to 1.4 eV too high. These figures are from before hydrogen was tethered to the anions in the melt. The channel's gap, which the barrier for electrons subtracts, is unchecked, as are the density, the permittivity and the bonds.", "properties": {}}, "caveats": ["The barriers rest on the dipoles of the film's faces, which the potential and the assumed amount of hydrogen set, and the standard errors leave that out. The potential feels no long-range field, and nothing keeps a film unpolarised. So a stack's barriers are for the film's middle, between faces whose own can differ by 2 eV. An insulator that is grown on a sheet may meet it quite differently, and its screening of the sheet's gap isn't included.", "A stack has a gap if r²SCAN gives it over 0.3 eV at its one k-point. The others are averaged in, and the mean is unsound if they are the majority.", "By our own rule, a cell is partly crystallised if its cations' strongest Bragg peak is over half a perfect crystal's. Glassy ones have 0.15 to 0.4 of it, and some lie between.", "The hybrid's gaps of these glasses can miss those of real films by about 2 eV either way. Silica's is 9.9 eV against a measured 8.9 (Afanas'ev and Stesmans, 2000).", "The quick quench leaves defects in some films, such as molecules of water, or silicon with under four anions."], "against_photoemission": "This very pair wasn't compared. In the check's HfO₂ on multilayer MoS₂, the barrier for holes is 0.19 eV above the median of 2 series of measurements (whose values span 0.2 eV). This design may miss by another amount.", "this_stack": {"electron_barrier_ev": 2.247, "hole_barrier_ev": 1.632, "r2scan_gap_at_one_k_point_ev": 2.1}, "mean_of_all_stacks": {"electron_barrier_ev": 1.877, "hole_barrier_ev": 2.002, "percent_with_a_gap": 100.0}, "partly_crystallised": false, "strongest_bragg_peak_of_the_cations": 0.291, "closest_pair_across_without_hydrogen": {"atoms": "S–O", "angstrom": 2.88}, "hydrogens_on_no_anion": 0, "oxygens_with_two_or_more_hydrogens": 1, "quench_ps": 14.4, "structure_from_learned_potential": {"lattice_angstrom": [[11.0, 0.0, 0.0], [-5.5, 9.526, 0.0], [0.0, 0.0, 23.69]], "sites_fractional": [["Mo", 0.16, 0.6814, 0.0681], ["S", 0.8303, 0.3493, 0.0028], ["S", 0.8274, 0.3497, 0.1331], ["Mo", 0.3268, 0.0149, 0.0682], ["S", 0.9951, 0.6826, 0.0018], ["S", 0.9938, 0.6829, 0.1332], ["Mo", 0.1606, 0.1816, 0.0678], ["S", 0.8287, 0.85, 0.0012], ["S", 0.8265, 0.8479, 0.1328], ["Mo", 0.3283, 0.5157, 0.0673], ["S", 0.9942, 0.1819, 0.0024], ["S", 0.9941, 0.1814, 0.1337], ["Mo", 0.495, 0.8484, 0.0679], ["S", 0.1604, 0.5155, 0.0023], ["S", 0.162, 0.516, 0.1338], ["Mo", 0.4914, 0.3463, 0.0663], ["S", 0.161, 0.0151, 0.0023], ["S", 0.1595, 0.0151, 0.1337], ["Mo", 0.6607, 0.6841, 0.0661], ["S", 0.3256, 0.3474, 0.0013], ["S", 0.3276, 0.3487, 0.1329], ["Mo", 0.8274, 0.0146, 0.0677], ["S", 0.4937, 0.683, 0.0012], ["S", 0.4956, 0.6824, 0.1327], ["Mo", 0.6614, 0.1817, 0.0675], ["S", 0.3267, 0.8475, 0.0034], ["S", 0.3275, 0.8482, 0.1335], ["Mo", 0.8285, 0.5158, 0.0669], ["S", 0.4933, 0.1798, 0.002], ["S", 0.4946, 0.183, 0.133], ["Mo", 0.9935, 0.8484, 0.0675], ["S", 0.6606, 0.5146, 0.001], ["S", 0.6567, 0.515, 0.1296], ["Mo", 0.9951, 0.3487, 0.0683], ["S", 0.6613, 0.015, 0.002], ["S", 0.6615, 0.0157, 0.1334], ["Hf", 0.5749, 0.5657, 0.6325], ["O", 0.1184, 0.3935, 0.4109], ["O", 0.1037, 0.3904, 0.3002], ["Hf", 0.187, 0.8926, 0.5629], ["Hf", 0.8977, 0.4233, 0.4636], ["O", 0.9343, 0.5151, 0.8152], ["Ga", 0.0754, 0.7645, 0.4316], ["O", 0.8863, 0.7816, 0.2701], ["Hf", 0.6149, 0.7797, 0.5017], ["Hf", 0.196, 0.0988, 0.4558], ["O", 0.699, 0.2626, 0.8956], ["Hf", 0.6021, 0.903, 0.631], ["O", 0.0687, 0.5968, 0.4275], ["O", 0.9851, 0.248, 0.7178], ["O", 0.6792, 0.5123, 0.3416], ["O", 0.9915, 0.9959, 0.7118], ["Hf", 0.3446, 0.9589, 0.6851], ["O", 0.3964, 0.8897, 0.2802], ["Hf", 0.9825, 0.3699, 0.6605], ["O", 0.9423, 0.763, 0.3822], ["O", 0.8456, 0.3736, 0.3796], ["O", 0.4826, 0.8917, 0.7002], ["O", 0.7989, 0.6414, 0.6349], ["O", 0.2877, 0.8131, 0.6189], ["Hf", 0.1408, 0.0267, 0.7676], ["O", 0.9456, 0.2061, 0.599], ["O", 0.5267, 0.3012, 0.5806], ["Hf", 0.0839, 0.6709, 0.7734], ["O", 0.019, 0.5585, 0.6992], ["Hf", 0.157, 0.325, 0.5517], ["O", 0.7167, 0.2862, 0.5141], ["O", 0.1589, 0.4792, 0.6128], ["Hf", 0.4886, 0.7652, 0.3116], ["O", 0.8113, 0.2585, 0.2634], ["O", 0.1062, 0.8197, 0.7086], ["O", 0.4908, 0.1607, 0.677], ["Hf", 0.8119, 0.8948, 0.3068], ["O", 0.8454, 0.5853, 0.4792], ["Hf", 0.4331, 0.3633, 0.7695], ["O", 0.276, 0.2034, 0.8249], ["O", 0.5579, 0.238, 0.3196], ["O", 0.0588, 0.1631, 0.4901], ["O", 0.118, 0.8451, 0.8202], ["O", 0.249, 0.7785, 0.5106], ["O", 0.0261, 0.6856, 0.5792], ["O", 0.5934, 0.4007, 0.4349], ["Ga", 0.1028, 0.5263, 0.3559], ["Ga", 0.4891, 0.3439, 0.3658], ["Hf", 0.7523, 0.3332, 0.8194], ["O", 0.9958, 0.9019, 0.5863], ["O", 0.6208, 0.0771, 0.5919], ["Hf", 0.8595, 0.7203, 0.5439], ["Hf", 0.3394, 0.539, 0.4282], ["Ga", 0.2954, 0.4258, 0.2946], ["O", 0.3272, 0.2713, 0.4969], ["O", 0.9892, 0.3678, 0.5224], ["O", 0.7747, 0.9982, 0.6776], ["O", 0.5974, 0.3634, 0.799], ["Ga", 0.6882, 0.0844, 0.4057], ["Hf", 0.4888, 0.7384, 0.7548], ["O", 0.6531, 0.6495, 0.5561], ["O", 0.3794, 0.4306, 0.6038], ["Ga", 0.1548, 0.1087, 0.3104], ["O", 0.2917, 0.263, 0.277], ["Hf", 0.8411, 0.0616, 0.7579], ["O", 0.8041, 0.3507, 0.6401], ["O", 0.482, 0.7532, 0.5717], ["O", 0.5229, 0.9404, 0.3696], ["O", 0.2735, 0.5098, 0.5109], ["O", 0.3842, 0.4353, 0.3663], ["O", 0.2715, 0.2053, 0.7208], ["O", 0.7932, 0.5317, 0.2371], ["O", 0.187, 0.9554, 0.3055], ["O", 0.4356, 0.9844, 0.8805], ["O", 0.0832, 0.1025, 0.3851], ["O", 0.3031, 0.6359, 0.3609], ["Hf", 0.5175, 0.2561, 0.495], ["O", 0.5437, 0.6, 0.4528], ["Hf", 0.3564, 0.249, 0.6398], ["O", 0.437, 0.5439, 0.7791], ["O", 0.5178, 0.4138, 0.6905], ["O", 0.2668, 0.0345, 0.6239], ["Ga", 0.315, 0.9065, 0.8242], ["Hf", 0.2725, 0.655, 0.5665], ["O", 0.3332, 0.0191, 0.7647], ["Hf", 0.9553, 0.0333, 0.6308], ["Ga", 0.0233, 0.7718, 0.3109], ["O", 0.9872, 0.0807, 0.2744], ["O", 0.8447, 0.1996, 0.4502], ["Hf", 0.3985, 0.0317, 0.3438], ["Ga", 0.6259, 0.2375, 0.623], ["O", 0.7984, 0.7992, 0.4741], ["Hf", 0.7944, 0.1516, 0.536], ["O", 0.6589, 0.7612, 0.3596], ["O", 0.5565, 0.7089, 0.6768], ["O", 0.5405, 0.1249, 0.4286], ["O", 0.2645, 0.8867, 0.4032], ["Ga", 0.002, 0.2017, 0.4179], ["Hf", 0.4172, 0.9153, 0.4594], ["Ga", 0.9749, 0.6754, 0.6554], ["O", 0.837, 0.0949, 0.3561], ["O", 0.7649, 0.9466, 0.5704], ["O", 0.9851, 0.0473, 0.8147], ["Hf", 0.721, 0.6268, 0.4161], ["O", 0.6377, 0.9793, 0.4814], ["O", 0.1563, 0.1883, 0.6111], ["O", 0.7623, 0.1771, 0.7857], ["O", 0.4347, 0.7434, 0.4574], ["O", 0.3392, 0.1605, 0.3886], ["O", 0.6652, 0.8743, 0.7842], ["O", 0.3509, 0.0455, 0.5059], ["O", 0.2934, 0.7377, 0.788], ["Ga", 0.9446, 0.2179, 0.2943], ["O", 0.4084, 0.5971, 0.2643], ["Hf", 0.7689, 0.4079, 0.3115], ["O", 0.0794, 0.8873, 0.487], ["O", 0.6629, 0.8857, 0.2635], ["O", 0.0039, 0.5929, 0.3096], ["H", 0.3449, 0.8682, 0.2453], ["H", 0.8218, 0.6343, 0.2475], ["H", 0.7241, 0.5044, 0.2069], ["H", 0.7347, 0.1771, 0.2457], ["H", 0.294, 0.1932, 0.8639], ["H", 0.0016, 0.0804, 0.853], ["H", 0.404, 0.9286, 0.9146], ["H", 0.6198, 0.1681, 0.8987]]}, "structure_after_r2scan": {"lattice_angstrom": [[11.0, 0.0, 0.0], [-5.5, 9.526, 0.0], [0.0, 0.0, 23.69]], "sites_fractional": [["Mo", 0.1448, 0.7285, 0.0724], ["S", 0.8134, 0.3976, 0.0059], ["S", 0.8128, 0.396, 0.1367], ["Mo", 0.3125, 0.0638, 0.0725], ["S", 0.9795, 0.7296, 0.006], ["S", 0.9784, 0.7288, 0.1381], ["Mo", 0.1459, 0.2295, 0.0723], ["S", 0.8132, 0.8971, 0.0062], ["S", 0.813, 0.8961, 0.1379], ["Mo", 0.3128, 0.5634, 0.0722], ["S", 0.9791, 0.2293, 0.0062], ["S", 0.9799, 0.2303, 0.1382], ["Mo", 0.4795, 0.8962, 0.0729], ["S", 0.1461, 0.5634, 0.0061], ["S", 0.1458, 0.5624, 0.1385], ["Mo", 0.478, 0.3958, 0.0715], ["S", 0.1463, 0.0632, 0.0062], ["S", 0.1456, 0.0627, 0.1385], ["Mo", 0.6454, 0.7309, 0.0718], ["S", 0.3115, 0.3962, 0.006], ["S", 0.3125, 0.3963, 0.1381], ["Mo", 0.8129, 0.0631, 0.0724], ["S", 0.4787, 0.7306, 0.0061], ["S", 0.4793, 0.7297, 0.1385], ["Mo", 0.646, 0.23, 0.0714], ["S", 0.3119, 0.8958, 0.0075], ["S", 0.3115, 0.8959, 0.1385], ["Mo", 0.8124, 0.5632, 0.0717], ["S", 0.4785, 0.2291, 0.0057], ["S", 0.48, 0.2308, 0.138], ["Mo", 0.9796, 0.8962, 0.0721], ["S", 0.6452, 0.5634, 0.0058], ["S", 0.6437, 0.5634, 0.1365], ["Mo", 0.9796, 0.3965, 0.0718], ["S", 0.6456, 0.0619, 0.0067], ["S", 0.6467, 0.0645, 0.1386], ["Hf", 0.5814, 0.5501, 0.631], ["O", 0.1221, 0.3792, 0.4086], ["O", 0.1064, 0.3784, 0.2978], ["Hf", 0.192, 0.8784, 0.5625], ["Hf", 0.902, 0.4075, 0.462], ["O", 0.9419, 0.4999, 0.813], ["Ga", 0.0814, 0.7502, 0.4314], ["O", 0.8858, 0.7683, 0.2703], ["Hf", 0.6188, 0.7652, 0.5], ["Hf", 0.1984, 0.0824, 0.4541], ["O", 0.7161, 0.2502, 0.8959], ["Hf", 0.609, 0.888, 0.6291], ["O", 0.0734, 0.5821, 0.4262], ["O", 0.9927, 0.2314, 0.7149], ["O", 0.6814, 0.4994, 0.3418], ["O", 0.9983, 0.9811, 0.7104], ["Hf", 0.3509, 0.9436, 0.6838], ["O", 0.3951, 0.8757, 0.2788], ["Hf", 0.9895, 0.3547, 0.6585], ["O", 0.9459, 0.7455, 0.3824], ["O", 0.8516, 0.3618, 0.3772], ["O", 0.4893, 0.8771, 0.6979], ["O", 0.8042, 0.6241, 0.6329], ["O", 0.2929, 0.7984, 0.617], ["Hf", 0.1467, 0.0125, 0.7663], ["O", 0.9509, 0.1918, 0.5973], ["O", 0.5339, 0.2879, 0.5797], ["Hf", 0.0918, 0.6568, 0.7719], ["O", 0.0283, 0.5437, 0.6975], ["Hf", 0.1642, 0.3098, 0.55], ["O", 0.7219, 0.272, 0.5127], ["O", 0.1658, 0.4638, 0.6107], ["Hf", 0.4896, 0.7528, 0.3089], ["O", 0.8138, 0.2494, 0.2624], ["O", 0.1109, 0.8032, 0.7069], ["O", 0.4971, 0.1449, 0.6757], ["Hf", 0.8102, 0.8857, 0.3044], ["O", 0.8489, 0.5696, 0.4784], ["Hf", 0.4408, 0.3489, 0.7682], ["O", 0.2841, 0.1892, 0.8241], ["O", 0.5605, 0.226, 0.3182], ["O", 0.0615, 0.147, 0.4885], ["O", 0.1243, 0.8303, 0.8185], ["O", 0.2524, 0.7642, 0.5087], ["O", 0.0314, 0.6701, 0.5777], ["O", 0.5962, 0.3855, 0.4347], ["Ga", 0.1043, 0.5121, 0.354], ["Ga", 0.4927, 0.3309, 0.3651], ["Hf", 0.7605, 0.3191, 0.8189], ["O", 0.0017, 0.8875, 0.5858], ["O", 0.6272, 0.0632, 0.5906], ["Hf", 0.8646, 0.7065, 0.5431], ["Hf", 0.3426, 0.5264, 0.4266], ["Ga", 0.2983, 0.4123, 0.2937], ["O", 0.3289, 0.2545, 0.4957], ["O", 0.995, 0.3527, 0.52], ["O", 0.7811, 0.9835, 0.6761], ["O", 0.6032, 0.3462, 0.799], ["Ga", 0.6907, 0.07, 0.4035], ["Hf", 0.4963, 0.7244, 0.7525], ["O", 0.6581, 0.6363, 0.5548], ["O", 0.3865, 0.4154, 0.602], ["Ga", 0.1553, 0.095, 0.3085], ["O", 0.2932, 0.2492, 0.2753], ["Hf", 0.8476, 0.0476, 0.756], ["O", 0.8113, 0.336, 0.6385], ["O", 0.4859, 0.7386, 0.57], ["O", 0.5241, 0.927, 0.368], ["O", 0.2785, 0.495, 0.509], ["O", 0.3874, 0.4217, 0.365], ["O", 0.2782, 0.1906, 0.7198], ["O", 0.779, 0.5225, 0.2376], ["O", 0.1875, 0.9419, 0.3048], ["O", 0.4397, 0.9698, 0.88], ["O", 0.0841, 0.0871, 0.3833], ["O", 0.3049, 0.6228, 0.3589], ["Hf", 0.5217, 0.2405, 0.4945], ["O", 0.5478, 0.5867, 0.4509], ["Hf", 0.3619, 0.2338, 0.6389], ["O", 0.4444, 0.5298, 0.777], ["O", 0.5241, 0.3982, 0.6894], ["O", 0.2722, 0.02, 0.6233], ["Ga", 0.321, 0.8913, 0.8229], ["Hf", 0.2765, 0.6398, 0.5644], ["O", 0.3393, 0.0036, 0.7633], ["Hf", 0.9618, 0.0201, 0.6297], ["Ga", 0.0239, 0.7586, 0.3106], ["O", 0.9893, 0.0696, 0.2715], ["O", 0.8484, 0.1853, 0.4477], ["Hf", 0.4017, 0.0195, 0.3424], ["Ga", 0.6327, 0.2233, 0.622], ["O", 0.8029, 0.7846, 0.4728], ["Hf", 0.8002, 0.1374, 0.5341], ["O", 0.6581, 0.7521, 0.3565], ["O", 0.5653, 0.6953, 0.6749], ["O", 0.5439, 0.111, 0.4276], ["O", 0.2681, 0.876, 0.4027], ["Ga", 0.0067, 0.1882, 0.4169], ["Hf", 0.4208, 0.9015, 0.4584], ["Ga", 0.9802, 0.658, 0.6541], ["O", 0.8366, 0.08, 0.3525], ["O", 0.7704, 0.9324, 0.5685], ["O", 0.9927, 0.0356, 0.8133], ["Hf", 0.7256, 0.6098, 0.4166], ["O", 0.6429, 0.9653, 0.4796], ["O", 0.1621, 0.1743, 0.6102], ["O", 0.7701, 0.1646, 0.7834], ["O", 0.4377, 0.7295, 0.4556], ["O", 0.3423, 0.1478, 0.3877], ["O", 0.6723, 0.8597, 0.7822], ["O", 0.3554, 0.0313, 0.5058], ["O", 0.3011, 0.7232, 0.7859], ["Ga", 0.9468, 0.2066, 0.2916], ["O", 0.4122, 0.5827, 0.2628], ["Hf", 0.7721, 0.397, 0.3102], ["O", 0.0828, 0.8718, 0.4865], ["O", 0.6622, 0.8726, 0.2595], ["O", 0.0037, 0.5788, 0.3073], ["H", 0.3426, 0.858, 0.2442], ["H", 0.8206, 0.6312, 0.2493], ["H", 0.6866, 0.4965, 0.2232], ["H", 0.7516, 0.1842, 0.2341], ["H", 0.3065, 0.178, 0.8623], ["H", 0.0102, 0.0706, 0.8513], ["H", 0.404, 0.9231, 0.9158], ["H", 0.635, 0.1573, 0.9002]]}, "definitions": "The barrier for holes is the channel's valence edge less the insulator's, and that for electrons is the insulator's conduction edge less the channel's. By our own rule, the glass's valence edge passes over one filled level for every 20 anions, which in oxides usually puts it 0.2 to 0.7 eV under the highest, and with nitrogen can put it further. Its conduction edge passes over up to as many empty levels that are spread over fewer than ten atoms.", "run_times": ["r²SCAN and HSE06 on the channel in our DFT code, 2 runs (3 to 12 atoms): 8 to 30 s each on 16 vCPUs (AMD EPYC, Intel Xeon).", "melt, quench and vibrations of the glass with PET-MAD, 6 runs (114 atoms): 1,248 to 3,515 s each on 4 vCPUs (AMD EPYC, Intel Xeon).", "r²SCAN relaxation of the glass in our DFT code, 6 runs (114 atoms): 141 to 385 s each on 16 vCPUs (AMD EPYC).", "levels of the glass in our DFT code, once with HSE06 and twice with dielectric-dependent PBE0, 6 runs (114 atoms): 635 to 1,113 s each on 16 vCPUs (AMD EPYC, Intel Xeon).", "melt and quench of the film with PET-MAD, 16 runs (126 atoms): 1,435 to 2,856 s each on 4 vCPUs (AMD EPYC, Intel Xeon).", "relaxation of the sheet on the film with PET-MAD and D3, 16 runs (162 atoms): 470 to 765 s each on 4 vCPUs (AMD EPYC).", "r²SCAN+rVV10 relaxation of the stack in our DFT code, 16 runs (162 atoms): 79 to 251 s each on 16 vCPUs (AMD EPYC, Intel Xeon)."]}